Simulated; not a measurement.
{"formula": "Li3PdIn2O6", "space_group": "C2/m", "property": "effective masses", "method": {"name": "r²SCAN without spin–orbit coupling or phonons, as the bare bands' conductivity masses, averaged over each edge's carriers at 300 K", "program": "The DFT code and BoltzTraP2 26.3.1", "known_error": "We have no test on magnets or on bands as narrow as its holes', whose masses depend strongly on the functional, and whose real carriers often hop as small polarons."}, "notes": ["A carrier's mass is the harmonic mean over directions.", "The distance to the next band is the least at one k-point, among the states within 0.1 eV of the edge.", "The masses are averaged over magnetic domains.", "Spin–orbit coupling on its heavy atoms can change the masses markedly.", "The moments are held in their order, which a real crystal may have lost at 300 K. Another order, even of nearly the same energy, can halve or double a heavy mass.", "The remaining notes are on the crystal's structure and ground state.", "r²SCAN can choose the wrong magnetic order, or give one to a crystal that really has none."], "caution": "Some of these results are doubtful; see the notes after them.", "structure": {"cell": {"a": 5.394, "b": 9.506, "c": 5.211, "beta": 108.7}, "sites": [["Li", "2a", 0, 0, 0], ["Li", "4g", 0, 0.3449, 0], ["Pd", "2d", 0, 0.5, 0.5], ["In", "4h", 0, 0.1697, 0.5], ["O", "4i", 0.2591, 0, 0.7293], ["O", "8j", 0.2471, 0.3345, 0.7469]], "relaxed_in": "r²SCAN", "starting_structure": "a calculated one from the Alexandria database"}, "values": {"electron_mass_mₑ": 2.2, "electron_masses_by_direction_mₑ": {"at 4° from a": 1.6, "at 4° from the normal to the ab plane": 2.5, "along b": 3.1}, "electron_density_of_states_mass_mₑ": 3.0, "effective_density_of_conduction_states_at_300_K_per_cm3": 1.3e+20, "distance_to_the_next_conduction_band_of_its_spin_eV": 0.42, "hole_mass_mₑ": 5.9, "hole_masses_by_direction_mₑ": {"along b": 4.0, "at 18° from the normal to the ab plane": 5.0, "at 18° from a": 17}, "hole_density_of_states_mass_mₑ": 5.5, "effective_density_of_valence_states_at_300_K_per_cm3": 3.2e+20, "distance_to_the_next_valence_band_of_its_spin_eV": 1.25}, "ground_state": {"method": "r²SCAN", "program": "dft", "energy_above_hull_meV_per_atom": 80, "magnetic_order": "antiferromagnetic"}, "notes_on_the_results": {"notes": ["The gap of these bands, 0.60 eV, is well under HSE06's, 1.91, but HSE06 can overstate the gaps of such compounds, so either may be the nearer.", "The real crystal may be a metal, without these band edges.", "The magnetic cell is twice as large as the crystal's primitive cell. That folds the bands, so the next band can be the same one, brought from another wavevector.", "The remaining notes are on the crystal's structure and ground state.", "Without a U, the gap in r²SCAN of a compound with moments on an open d shell can be several times too narrow."]}, "run_times": {"this_property": ["r²SCAN single point with band energies, 6 runs (24 atoms, 144 k-points, spin-polarised): from 15 s (bands at 97 k-points) to 87 s (bands at 320 k-points) on 16 vCPUs, summing to 5.0 min.", "BoltzTraP2, band interpolation and Boltzmann transport (24 atoms, 6 bands, 463 irreducible k-points): 12 s on 4 vCPUs (AMD EPYC).", "Together these used 80 vCPU-minutes."]}}